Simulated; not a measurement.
{"formula": "MgCu2", "space_group": "Fd-3m", "property": "relaxed structure and ground state", "method": {"name": "PBE0", "program": "dft", "in_general": "The crystal is relaxed with density functional theory in a plane-wave PAW code, using PBE0, a hybrid functional with a quarter of exact exchange, with spin. DFT starts from a learned potential's guess (PET-MAD or PET-OMat) where that lies near the starting structure, and from the starting structure too where the guess goes far. A few collinear magnetic orders are tried wherever a moment survives, and the relaxation keeps the starting symmetry unless such an order lowers it. All this is at 0 K, for perfectly ordered crystals, without zero-point energy, spin–orbit coupling, a Hubbard U or long-range dispersion forces. Here r²SCAN relaxes each crystal first and searches its magnetic orders. PBE0 then relaxes it again on a coarser k-mesh, and its energy is corrected to the usual mesh by the change that r²SCAN shows between the two. In HSE06, where we tested it, that leaves an error of about 2 meV per atom in an insulator, and up to 20 in a metal. Where both functionals give a crystal no moments and a gap of over 0.15 eV, and r²SCAN shows that the coarser mesh displaces its structure, that is corrected in the same way."}, "notes": ["PBE0 began from r²SCAN's result, and ran on a coarser k-mesh. Its energy is corrected to the usual mesh by the change that r²SCAN shows between the two, which in a metal leaves it uncertain by 5 to 20 meV per atom."], "structure": {"origin_choice": 2, "cell": {"a": 7.068}, "sites": [["Mg", "8a", 0.125, 0.125, 0.125], ["Cu", "16d", 0.5, 0.5, 0.5]], "relaxed_in": "PBE0", "starting_structure": "a measured one from the Crystallography Open Database", "before_relaxation": {"space_group": "Fd-3m", "origin_choice": 2, "cell": {"a": 7.021}, "sites": [["Mg", "8a", 0.125, 0.125, 0.125], ["Cu", "16d", 0.5, 0.5, 0.5]]}}, "values": {"volume_Å3_per_atom": 14.71, "density_g_per_cm3": 5.7, "formation_energy_eV_per_atom": -0.125, "band_gap_eV": 0.0, "magnetic_order": "none"}, "measured": ["Measured at an unlisted temperature: a = 7.021 Å (Zeitschrift für Metallkunde 43, 396, 1952; COD 1524810). The relaxed volume is 2.0% larger."], "notes_on_the_results": {"notes": ["Relaxed MgCu₂: space group Fd-3m, 6 atoms in the primitive cell, 14.71 Å³ per atom, 5.70 g/cm³", "Neighbours: Mg has 12 Cu at 2.93 Å and 4 Mg at 3.06 Å. Cu has 6 Cu at 2.50 Å and 6 Mg at 2.93 Å [icosahedron].", "Formation energy: −0.125 eV per atom, from hcp Mg (space group P6_3/mmc) and fcc Cu (space group Fm-3m).", "Magnetism: no moments. No lower state with moments came from a search in r²SCAN.", "r²SCAN had relaxed the crystal to 14.03 Å³ per atom.", "Band gap (PBE0): none, so it is a metal."]}, "run_times": {"this_calculation": ["r²SCAN single point, 7 runs (6 atoms): from 2 s (7×7×7 k-mesh, light settings) to 11 s (7×7×7 k-mesh, spin-polarised, light settings) on 4 vCPUs, summing to 43 s.", "r²SCAN relaxation (6 atoms, 432 k-points, 3 steps): 13 s on 4 vCPUs (Intel Xeon Platinum 8488C).", "PBE0 relaxation (6 atoms, 5×5×5 k-mesh, 5 steps): 84 s on 16 vCPUs (AMD EPYC).", "Together these used 26 vCPU-minutes."]}}